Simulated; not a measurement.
{"formula": "CaAg6F8", "space_group": "R-3", "property": "electronic permittivity and Born charges", "method": {"name": "HSE06 perturbation theory, with the ions held, on the structure from r²SCAN", "program": "dft", "known_error": "In our tests of HSE06 on 19 crystals without moments, the electronic permittivity was typically 2% from the measured one, and at worst 35% too low."}, "notes": ["The indices and the reflectance, at normal incidence, hold well below the gap and above the vibrations, and the polarisability is by Clausius and Mossotti's relation. A single permittivity is a mean over directions, and the single index and the reflectance follow from the mean electronic permittivity. The principal indices are listed lowest first, and the birefringence is their spread.", "Tensors have x along a and y in the plane of a and b, and a Born tensor is that of the atom at its site's listed position, with a row for each direction of the field. An element's sites are numbered in the structure's order.", "The structure's stability wasn't tested in HSE06.", "The remaining notes are on the crystal's structure and ground state.", "r²SCAN puts Cu's and Ag's filled d levels too high, so such a compound's gap is typically 1 to 2 eV too narrow, and can close."], "caution": "Some of these results are doubtful; see the notes after them.", "structure": {"cell": {"a": 9.761, "c": 7.941}, "sites": [["Ag", "18f", -0.006, 0.2221, 0.3642], ["Ca", "3a", 0, 0, 0], ["F", "6c", 0, 0, 0.3049], ["F", "18f", 0.0472, 0.8031, 0.1074]], "relaxed_in": "r²SCAN", "starting_structure": "a calculated one from the Alexandria database"}, "values": {"electronic_permittivity": 3.11, "refractive_index": 1.76, "principal_refractive_indices": [1.762, 1.765, 1.765], "birefringence": 0.003, "reflectance_below_the_gap": 0.076, "electronic_polarisability_Å3_per_formula_unit": 21.5, "electronic_permittivity_tensor": [[3.12, 0, 0], [0, 3.12, 0], [0, 0, 3.1]], "born_charges_e": [{"site": "Ag", "mean": 1.31, "tensor": [[1.32, -0.15, 0.03], [-0.21, 1.45, 0.12], [0.01, 0.11, 1.16]]}, {"site": "Ca", "mean": 2.62, "tensor": [[2.6, -0.08, 0], [0.08, 2.6, 0], [0, 0, 2.66]]}, {"site": "F1", "mean": -1.26, "tensor": [[-1.37, -0.13, 0], [0.13, -1.37, 0], [0, 0, -1.04]]}, {"site": "F2", "mean": -1.33, "tensor": [[-1.33, 0.08, -0.15], [0.02, -1.4, -0.05], [-0.2, -0.07, -1.26]]}]}, "ground_state": {"method": "r²SCAN", "program": "dft", "energy_above_hull_meV_per_atom": 63, "magnetic_order": "none"}, "notes_on_the_results": {"notes": ["Where the gap without exact exchange is narrow or closed, as it is here, HSE06's electronic permittivity can be far off."]}, "run_times": {"this_property": ["HSE06 single point (15 atoms, 54 k-points): 31 s on 16 vCPUs (Intel Xeon).", "HSE06 DFPT permittivity and Born charges with their ground state (15 atoms, 54 k-points, further k-points of its own for the field's response): 80 s on 32 vCPUs (Intel Xeon).", "Together these used 51 vCPU-minutes."]}}